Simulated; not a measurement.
{"series": "O K edges: added H atoms in amorphous In–Ga–Zn oxide (In:Ga:Zn = 2:1:1)", "what_changes": "the site", "about": "These values are gathered from the members' own records, and the series may have further members that aren't given here. A pair of members is compared in the methods that have both. The methods disagree on it if two put it in opposite orders, each by more than any stated margin, and it's otherwise too close to tell if one is within that margin. Signs are counted likewise. A percentage is null where the mean size is within the margin. Agreement between methods doesn't show that they're right.", "quantities": [{"quantity": "the edge of a hydroxyl's O at charge +1, in eV", "methods_and_checks": ["Plane-wave PAW DFT in VASP 6.6.1, with the potentials In_d, Ga_d_GW, Zn, O and H, at 450 eV, in a periodic amorphous cell of about 72 metal atoms, made self-consistent at the one k-point (¼, ¼, ¼). Each run begins with a rough one in PBEsol, which in a charged cell gives a BRMIX warning, as it starts from neutral atoms. Every run is a single point at a structure that r²SCAN relaxed in our DFT code, in a cell that a learned potential had quenched. A defect's structure is a minimum from a search about one site. It needn't be the lowest there, nor its charge the stable one. The cell has one defect for about 100 O, and a uniform background cancels any charge. Its O are matched to the perfect film's by the least movement, which also names any vacant site, and a distance from the defect is from the nearest of that site and its H. The O K edge is the absorption of X-rays by one O's 1s electron, in the dipole approximation, as the mean of three polarisations. The cell is made self-consistent, without spin, with a whole 1s electron or half of one taken from that O and from the cell, in the meta-GGA r²SCAN or LAK. With that density held, the empty levels are found at four special k-points. A line's energy is its level, plus the cost in total energy of the whole hole in the same functional, plus one constant for each method, which puts crystalline ZnO's highest peak at 537.6 eV, the median of seven published spectra, which span 1.1 eV. Lines are Gaussians, 1 eV wide at half height, and there are no vibrations or excitations of a second electron. Everything is for 528 to 548 eV. The edge is where the cross-section first reaches 0.25 Mb, the mean energy is weighted by it, and a peak is a maximum that stands out by 3% of the highest. An initial-state shift is the depth of r²SCAN's 1s level with no hole, less the mean in the perfect cell. For that, the levels of the half of the atoms that lie furthest from the defect are aligned with the perfect cell's. The O is the hydroxyl's, or at a vacancy the one within 4 Å whose level the vacancy changes most, up or down. It's compared with the O at the same site of the perfect film. A film's spectrum would be the mean over all its O. The initial-state shifts aren't corrected for the charged defect's periodic images or background. In, Ga and Zn count as bonded to O within 2.65, 2.35 and 2.5 Å, and to H within 2.45, 2.2 and 2.25, and H to O within 1.3. At three sites in r²SCAN with a whole hole, a 3×3×3 mesh in place of the four k-points changed the cross-section by 1% on average, and moved the edge and peaks by at most 0.1 eV, though a faint peak can come or go. No larger cell was tried, and no second code has repeated a spectrum. Six measured peaks of crystalline β-Ga₂O₃, In₂O₃ and Mg(OH)₂ were compared with our nearest ones. On the scale that we had fixed beforehand, from the highest peaks of ZnO and MgO, r²SCAN's with a whole hole were 1.0 eV off on average, or 30% of the peaks' spacing, which misses our bar of 15%. That matched different peaks of MgO, so after seeing the spectra we set the scale here on ZnO alone. On it the miss is 0.5 eV (15%) with a whole hole in either functional, which is no fresh test. Half a hole does as well on the oxides, but gives no separate first peak in the hydroxide. The heights weren't checked, and we found no measured spectrum of a film like these or of a defect."], "members": [{"member": "cell 1, site 106, O 162 (In3)", "r²SCAN, whole hole": 533.04, "r²SCAN, half a hole": 533.14, "LAK, whole hole": 532.9}, {"member": "cell 1, site 144, O 123 (In2)", "r²SCAN, whole hole": 533.15, "r²SCAN, half a hole": 533.05, "LAK, whole hole": 533.26}, {"member": "cell 1, site 74, O 117 (In2Ga)", "r²SCAN, whole hole": 533.62, "r²SCAN, half a hole": 533.65, "LAK, whole hole": 533.69}, {"member": "cell 1, site 85, O 72 (In3)", "r²SCAN, whole hole": 533.2, "r²SCAN, half a hole": 533.13, "LAK, whole hole": 533.24}, {"member": "cell 2, site 107, O 98 (In2Zn)", "r²SCAN, whole hole": 533.29, "r²SCAN, half a hole": 533.84, "LAK, whole hole": 533.15}, {"member": "cell 2, site 152, O 114 (In3)", "note": "Its form leaves a lasting rearrangement of the film.", "r²SCAN, whole hole": 533.1, "r²SCAN, half a hole": 533.1, "LAK, whole hole": 533.2}, {"member": "cell 2, site 155, O 76 (In3)", "r²SCAN, whole hole": 533.52, "r²SCAN, half a hole": 533.46, "LAK, whole hole": 533.62}, {"member": "cell 2, site 84, O 93 (InZn2)", "note": "Its form leaves a lasting rearrangement of the film.", "r²SCAN, whole hole": 533.49, "r²SCAN, half a hole": 533.46, "LAK, whole hole": 533.52}, {"member": "cell 3, site 115, O 75 (InGaZn)", "r²SCAN, whole hole": 533.23, "r²SCAN, half a hole": 533.21, "LAK, whole hole": 533.28}, {"member": "cell 3, site 140, O 79 (InZn2)", "r²SCAN, whole hole": 533.98, "r²SCAN, half a hole": 534.08, "LAK, whole hole": 534.03}, {"member": "cell 3, site 146, O 162 (InGaZn)", "r²SCAN, whole hole": 534.15, "r²SCAN, half a hole": 534.36, "LAK, whole hole": 534.25}, {"member": "cell 3, site 80, O 167 (In3)", "r²SCAN, whole hole": 533.51, "r²SCAN, half a hole": 533.81, "LAK, whole hole": 533.36}, {"member": "cell 4, site 132, O 119 (Ga2)", "r²SCAN, whole hole": 534.26, "r²SCAN, half a hole": 534.31, "LAK, whole hole": 534.36}, {"member": "cell 4, site 151, O 157 (In2Zn)", "r²SCAN, whole hole": 533.37, "r²SCAN, half a hole": 533.25, "LAK, whole hole": 533.45}, {"member": "cell 4, site 159, O 138 (InZn)", "r²SCAN, whole hole": 532.9, "r²SCAN, half a hole": 532.85, "LAK, whole hole": 532.95}, {"member": "cell 4, site 79, O 76 (GaZn)", "note": "Its form relaxes to another structure in HSE06.", "r²SCAN, whole hole": 533.54, "r²SCAN, half a hole": 533.57, "LAK, whole hole": 533.5}, {"member": "cell 5, site 146, O 75 (InGa)", "r²SCAN, whole hole": 533.95, "r²SCAN, half a hole": 534.32, "LAK, whole hole": 533.63}, {"member": "cell 5, site 170, O 143 (In2Ga)", "r²SCAN, whole hole": 533.49, "r²SCAN, half a hole": 533.46, "LAK, whole hole": 533.55}, {"member": "cell 5, site 77, O 85 (In2Zn)", "r²SCAN, whole hole": 532.72, "r²SCAN, half a hole": 532.63, "LAK, whole hole": 532.75}, {"member": "cell 5, site 92, O 89 (In3)", "r²SCAN, whole hole": 533.71, "r²SCAN, half a hole": 533.65, "LAK, whole hole": 533.77}, {"member": "cell 6, site 108, O 81 (In2Zn)", "note": "Its form leaves a lasting rearrangement of the film.", "r²SCAN, whole hole": 532.82, "r²SCAN, half a hole": 532.68, "LAK, whole hole": 532.86}, {"member": "cell 6, site 131, O 82 (InGaZn)", "note": "Its form lies over another that a wider search found at its site.", "r²SCAN, whole hole": 533.75, "r²SCAN, half a hole": 533.93, "LAK, whole hole": 533.84}, {"member": "cell 6, site 140, O 162 (GaZn2)", "r²SCAN, whole hole": 534.09, "r²SCAN, half a hole": 534.56, "LAK, whole hole": 534.03}, {"member": "cell 6, site 99, O 114 (In2Zn)", "r²SCAN, whole hole": 533.53, "r²SCAN, half a hole": 533.45, "LAK, whole hole": 533.61}, {"member": "cell 7, site 111, O 170 (InGaZn)", "r²SCAN, whole hole": 533.58, "r²SCAN, half a hole": 533.65, "LAK, whole hole": 533.7}, {"member": "cell 7, site 149, O 78 (In2Zn)", "note": "Its form lies over another that a wider search found at its site.", "r²SCAN, whole hole": 533.24, "r²SCAN, half a hole": 533.13, "LAK, whole hole": 533.26}, {"member": "cell 7, site 149, from a later search, O 78 (In2Zn)", "note": "Its form leaves a lasting rearrangement of the film.", "r²SCAN, whole hole": 533.16, "r²SCAN, half a hole": 533.03, "LAK, whole hole": 533.17}, {"member": "cell 7, site 160, O 169 (Ga2)", "r²SCAN, whole hole": 534.55, "r²SCAN, half a hole": 535.06, "LAK, whole hole": 534.51}, {"member": "cell 7, site 90, O 109 (In3)", "note": "Its form lies over another that a wider search found at its site.", "r²SCAN, whole hole": 532.88, "r²SCAN, half a hole": 533.1, "LAK, whole hole": 532.74}, {"member": "cell 8, site 120, O 87 (InGa)", "note": "Its form leaves a lasting rearrangement of the film. Its form lies over another that a wider search found at its site.", "r²SCAN, whole hole": 533.95, "r²SCAN, half a hole": 534.09, "LAK, whole hole": 534.01}, {"member": "cell 8, site 126, O 79 (InZn2)", "note": "Its form leaves a lasting rearrangement of the film.", "r²SCAN, whole hole": 533.64, "r²SCAN, half a hole": 533.91, "LAK, whole hole": 533.61}, {"member": "cell 8, site 147, O 121 (In2)", "r²SCAN, whole hole": 533.7, "r²SCAN, half a hole": 534.0, "LAK, whole hole": 533.74}, {"member": "cell 8, site 152, O 155 (In3)", "note": "Its form leaves a lasting rearrangement of the film.", "r²SCAN, whole hole": 533.21, "r²SCAN, half a hole": 533.21, "LAK, whole hole": 533.34}], "agreement": {"margin": 0.1, "all methods": {"on_each_member's_sign": {"agree": 33, "disagree": 0}, "on_each_pair's_order": {"agree": 392, "disagree": 34, "too_close_to_tell": 102}}, "r²SCAN, half a hole against r²SCAN, whole hole": {"on_each_member's_sign": {"agree": 33, "disagree": 0}, "on_each_pair's_order": {"agree": 423, "disagree": 12, "too_close_to_tell": 93}, "mean_difference": 0.0852, "mean_absolute_difference_as_percent_of_the_mean_size": 0.0, "mean_absolute_difference_in_changes_between_members_as_percent_of_their_mean_size": 43.2}, "LAK, whole hole against r²SCAN, whole hole": {"on_each_member's_sign": {"agree": 33, "disagree": 0}, "on_each_pair's_order": {"agree": 428, "disagree": 4, "too_close_to_tell": 96}, "mean_difference": 0.017, "mean_absolute_difference_as_percent_of_the_mean_size": 0.0, "mean_absolute_difference_in_changes_between_members_as_percent_of_their_mean_size": 20.6}}}, {"quantity": "the mean energy of a hydroxyl's O at charge +1, in eV", "methods_and_checks": ["Plane-wave PAW DFT in VASP 6.6.1, with the potentials In_d, Ga_d_GW, Zn, O and H, at 450 eV, in a periodic amorphous cell of about 72 metal atoms, made self-consistent at the one k-point (¼, ¼, ¼). Each run begins with a rough one in PBEsol, which in a charged cell gives a BRMIX warning, as it starts from neutral atoms. Every run is a single point at a structure that r²SCAN relaxed in our DFT code, in a cell that a learned potential had quenched. A defect's structure is a minimum from a search about one site. It needn't be the lowest there, nor its charge the stable one. The cell has one defect for about 100 O, and a uniform background cancels any charge. Its O are matched to the perfect film's by the least movement, which also names any vacant site, and a distance from the defect is from the nearest of that site and its H. The O K edge is the absorption of X-rays by one O's 1s electron, in the dipole approximation, as the mean of three polarisations. The cell is made self-consistent, without spin, with a whole 1s electron or half of one taken from that O and from the cell, in the meta-GGA r²SCAN or LAK. With that density held, the empty levels are found at four special k-points. A line's energy is its level, plus the cost in total energy of the whole hole in the same functional, plus one constant for each method, which puts crystalline ZnO's highest peak at 537.6 eV, the median of seven published spectra, which span 1.1 eV. Lines are Gaussians, 1 eV wide at half height, and there are no vibrations or excitations of a second electron. Everything is for 528 to 548 eV. The edge is where the cross-section first reaches 0.25 Mb, the mean energy is weighted by it, and a peak is a maximum that stands out by 3% of the highest. An initial-state shift is the depth of r²SCAN's 1s level with no hole, less the mean in the perfect cell. For that, the levels of the half of the atoms that lie furthest from the defect are aligned with the perfect cell's. The O is the hydroxyl's, or at a vacancy the one within 4 Å whose level the vacancy changes most, up or down. It's compared with the O at the same site of the perfect film. A film's spectrum would be the mean over all its O. The initial-state shifts aren't corrected for the charged defect's periodic images or background. In, Ga and Zn count as bonded to O within 2.65, 2.35 and 2.5 Å, and to H within 2.45, 2.2 and 2.25, and H to O within 1.3. At three sites in r²SCAN with a whole hole, a 3×3×3 mesh in place of the four k-points changed the cross-section by 1% on average, and moved the edge and peaks by at most 0.1 eV, though a faint peak can come or go. No larger cell was tried, and no second code has repeated a spectrum. Six measured peaks of crystalline β-Ga₂O₃, In₂O₃ and Mg(OH)₂ were compared with our nearest ones. On the scale that we had fixed beforehand, from the highest peaks of ZnO and MgO, r²SCAN's with a whole hole were 1.0 eV off on average, or 30% of the peaks' spacing, which misses our bar of 15%. That matched different peaks of MgO, so after seeing the spectra we set the scale here on ZnO alone. On it the miss is 0.5 eV (15%) with a whole hole in either functional, which is no fresh test. Half a hole does as well on the oxides, but gives no separate first peak in the hydroxide. The heights weren't checked, and we found no measured spectrum of a film like these or of a defect."], "members": [{"member": "cell 1, site 106, O 162 (In3)", "r²SCAN, whole hole": 539.19, "r²SCAN, half a hole": 539.83, "LAK, whole hole": 539.12}, {"member": "cell 1, site 144, O 123 (In2)", "r²SCAN, whole hole": 538.96, "r²SCAN, half a hole": 539.51, "LAK, whole hole": 538.94}, {"member": "cell 1, site 74, O 117 (In2Ga)", "r²SCAN, whole hole": 539.31, "r²SCAN, half a hole": 539.92, "LAK, whole hole": 539.28}, {"member": "cell 1, site 85, O 72 (In3)", "r²SCAN, whole hole": 539.19, "r²SCAN, half a hole": 539.83, "LAK, whole hole": 539.2}, {"member": "cell 2, site 107, O 98 (In2Zn)", "r²SCAN, whole hole": 539.33, "r²SCAN, half a hole": 540.07, "LAK, whole hole": 539.31}, {"member": "cell 2, site 152, O 114 (In3)", "note": "Its form leaves a lasting rearrangement of the film.", "r²SCAN, whole hole": 538.92, "r²SCAN, half a hole": 539.51, "LAK, whole hole": 538.95}, {"member": "cell 2, site 155, O 76 (In3)", "r²SCAN, whole hole": 539.15, "r²SCAN, half a hole": 539.78, "LAK, whole hole": 539.15}, {"member": "cell 2, site 84, O 93 (InZn2)", "note": "Its form leaves a lasting rearrangement of the film.", "r²SCAN, whole hole": 539.69, "r²SCAN, half a hole": 540.29, "LAK, whole hole": 539.68}, {"member": "cell 3, site 115, O 75 (InGaZn)", "r²SCAN, whole hole": 539.51, "r²SCAN, half a hole": 540.09, "LAK, whole hole": 539.54}, {"member": "cell 3, site 140, O 79 (InZn2)", "r²SCAN, whole hole": 539.4, "r²SCAN, half a hole": 540.15, "LAK, whole hole": 539.42}, {"member": "cell 3, site 146, O 162 (InGaZn)", "r²SCAN, whole hole": 539.58, "r²SCAN, half a hole": 540.33, "LAK, whole hole": 539.61}, {"member": "cell 3, site 80, O 167 (In3)", "r²SCAN, whole hole": 539.32, "r²SCAN, half a hole": 540.05, "LAK, whole hole": 539.27}, {"member": "cell 4, site 132, O 119 (Ga2)", "r²SCAN, whole hole": 540.12, "r²SCAN, half a hole": 540.95, "LAK, whole hole": 540.15}, {"member": "cell 4, site 151, O 157 (In2Zn)", "r²SCAN, whole hole": 538.96, "r²SCAN, half a hole": 539.61, "LAK, whole hole": 538.98}, {"member": "cell 4, site 159, O 138 (InZn)", "r²SCAN, whole hole": 539.57, "r²SCAN, half a hole": 540.25, "LAK, whole hole": 539.59}, {"member": "cell 4, site 79, O 76 (GaZn)", "note": "Its form relaxes to another structure in HSE06.", "r²SCAN, whole hole": 539.66, "r²SCAN, half a hole": 540.39, "LAK, whole hole": 539.65}, {"member": "cell 5, site 146, O 75 (InGa)", "r²SCAN, whole hole": 539.4, "r²SCAN, half a hole": 540.15, "LAK, whole hole": 539.35}, {"member": "cell 5, site 170, O 143 (In2Ga)", "r²SCAN, whole hole": 539.5, "r²SCAN, half a hole": 540.23, "LAK, whole hole": 539.5}, {"member": "cell 5, site 77, O 85 (In2Zn)", "r²SCAN, whole hole": 538.77, "r²SCAN, half a hole": 539.36, "LAK, whole hole": 538.74}, {"member": "cell 5, site 92, O 89 (In3)", "r²SCAN, whole hole": 539.45, "r²SCAN, half a hole": 540.14, "LAK, whole hole": 539.47}, {"member": "cell 6, site 108, O 81 (In2Zn)", "note": "Its form leaves a lasting rearrangement of the film.", "r²SCAN, whole hole": 539.58, "r²SCAN, half a hole": 540.1, "LAK, whole hole": 539.58}, {"member": "cell 6, site 131, O 82 (InGaZn)", "note": "Its form lies over another that a wider search found at its site.", "r²SCAN, whole hole": 539.93, "r²SCAN, half a hole": 540.57, "LAK, whole hole": 539.95}, {"member": "cell 6, site 140, O 162 (GaZn2)", "r²SCAN, whole hole": 539.08, "r²SCAN, half a hole": 539.83, "LAK, whole hole": 539.04}, {"member": "cell 6, site 99, O 114 (In2Zn)", "r²SCAN, whole hole": 539.58, "r²SCAN, half a hole": 540.23, "LAK, whole hole": 539.6}, {"member": "cell 7, site 111, O 170 (InGaZn)", "r²SCAN, whole hole": 539.45, "r²SCAN, half a hole": 540.14, "LAK, whole hole": 539.49}, {"member": "cell 7, site 149, O 78 (In2Zn)", "note": "Its form lies over another that a wider search found at its site.", "r²SCAN, whole hole": 539.13, "r²SCAN, half a hole": 539.75, "LAK, whole hole": 539.09}, {"member": "cell 7, site 149, from a later search, O 78 (In2Zn)", "note": "Its form leaves a lasting rearrangement of the film.", "r²SCAN, whole hole": 539.33, "r²SCAN, half a hole": 539.96, "LAK, whole hole": 539.29}, {"member": "cell 7, site 160, O 169 (Ga2)", "r²SCAN, whole hole": 539.82, "r²SCAN, half a hole": 540.68, "LAK, whole hole": 539.81}, {"member": "cell 7, site 90, O 109 (In3)", "note": "Its form lies over another that a wider search found at its site.", "r²SCAN, whole hole": 538.87, "r²SCAN, half a hole": 539.41, "LAK, whole hole": 538.79}, {"member": "cell 8, site 120, O 87 (InGa)", "note": "Its form leaves a lasting rearrangement of the film. Its form lies over another that a wider search found at its site.", "r²SCAN, whole hole": 539.41, "r²SCAN, half a hole": 540.21, "LAK, whole hole": 539.41}, {"member": "cell 8, site 126, O 79 (InZn2)", "note": "Its form leaves a lasting rearrangement of the film.", "r²SCAN, whole hole": 538.97, "r²SCAN, half a hole": 539.7, "LAK, whole hole": 538.92}, {"member": "cell 8, site 147, O 121 (In2)", "r²SCAN, whole hole": 539.3, "r²SCAN, half a hole": 540.0, "LAK, whole hole": 539.31}, {"member": "cell 8, site 152, O 155 (In3)", "note": "Its form leaves a lasting rearrangement of the film.", "r²SCAN, whole hole": 539.4, "r²SCAN, half a hole": 540.01, "LAK, whole hole": 539.43}], "agreement": {"margin": 0.1, "all methods": {"on_each_member's_sign": {"agree": 33, "disagree": 0}, "on_each_pair's_order": {"agree": 388, "disagree": 3, "too_close_to_tell": 137}}, "r²SCAN, half a hole against r²SCAN, whole hole": {"on_each_member's_sign": {"agree": 33, "disagree": 0}, "on_each_pair's_order": {"agree": 396, "disagree": 2, "too_close_to_tell": 130}, "mean_difference": 0.673, "mean_absolute_difference_as_percent_of_the_mean_size": 0.1, "mean_absolute_difference_in_changes_between_members_as_percent_of_their_mean_size": 27.1}, "LAK, whole hole against r²SCAN, whole hole": {"on_each_member's_sign": {"agree": 33, "disagree": 0}, "on_each_pair's_order": {"agree": 422, "disagree": 0, "too_close_to_tell": 106}, "mean_difference": -0.00667, "mean_absolute_difference_as_percent_of_the_mean_size": 0.0, "mean_absolute_difference_in_changes_between_members_as_percent_of_their_mean_size": 10.5}}}, {"quantity": "the change from the perfect film in the edge of a hydroxyl's O at charge +1, in eV", "methods_and_checks": ["Plane-wave PAW DFT in VASP 6.6.1, with the potentials In_d, Ga_d_GW, Zn, O and H, at 450 eV, in a periodic amorphous cell of about 72 metal atoms, made self-consistent at the one k-point (¼, ¼, ¼). Each run begins with a rough one in PBEsol, which in a charged cell gives a BRMIX warning, as it starts from neutral atoms. Every run is a single point at a structure that r²SCAN relaxed in our DFT code, in a cell that a learned potential had quenched. A defect's structure is a minimum from a search about one site. It needn't be the lowest there, nor its charge the stable one. The cell has one defect for about 100 O, and a uniform background cancels any charge. Its O are matched to the perfect film's by the least movement, which also names any vacant site, and a distance from the defect is from the nearest of that site and its H. The O K edge is the absorption of X-rays by one O's 1s electron, in the dipole approximation, as the mean of three polarisations. The cell is made self-consistent, without spin, with a whole 1s electron or half of one taken from that O and from the cell, in the meta-GGA r²SCAN or LAK. With that density held, the empty levels are found at four special k-points. A line's energy is its level, plus the cost in total energy of the whole hole in the same functional, plus one constant for each method, which puts crystalline ZnO's highest peak at 537.6 eV, the median of seven published spectra, which span 1.1 eV. Lines are Gaussians, 1 eV wide at half height, and there are no vibrations or excitations of a second electron. Everything is for 528 to 548 eV. The edge is where the cross-section first reaches 0.25 Mb, the mean energy is weighted by it, and a peak is a maximum that stands out by 3% of the highest. An initial-state shift is the depth of r²SCAN's 1s level with no hole, less the mean in the perfect cell. For that, the levels of the half of the atoms that lie furthest from the defect are aligned with the perfect cell's. The O is the hydroxyl's, or at a vacancy the one within 4 Å whose level the vacancy changes most, up or down. It's compared with the O at the same site of the perfect film. A film's spectrum would be the mean over all its O. The initial-state shifts aren't corrected for the charged defect's periodic images or background. In, Ga and Zn count as bonded to O within 2.65, 2.35 and 2.5 Å, and to H within 2.45, 2.2 and 2.25, and H to O within 1.3. At three sites in r²SCAN with a whole hole, a 3×3×3 mesh in place of the four k-points changed the cross-section by 1% on average, and moved the edge and peaks by at most 0.1 eV, though a faint peak can come or go. No larger cell was tried, and no second code has repeated a spectrum. Six measured peaks of crystalline β-Ga₂O₃, In₂O₃ and Mg(OH)₂ were compared with our nearest ones. On the scale that we had fixed beforehand, from the highest peaks of ZnO and MgO, r²SCAN's with a whole hole were 1.0 eV off on average, or 30% of the peaks' spacing, which misses our bar of 15%. That matched different peaks of MgO, so after seeing the spectra we set the scale here on ZnO alone. On it the miss is 0.5 eV (15%) with a whole hole in either functional, which is no fresh test. Half a hole does as well on the oxides, but gives no separate first peak in the hydroxide. The heights weren't checked, and we found no measured spectrum of a film like these or of a defect."], "members": [{"member": "cell 1, site 106, O 162 (In3)", "r²SCAN, whole hole": 2.18, "r²SCAN, half a hole": 2.34, "LAK, whole hole": 2.13}, {"member": "cell 1, site 144, O 123 (In2)", "r²SCAN, whole hole": 1.91, "r²SCAN, half a hole": 1.94, "LAK, whole hole": 2.04}, {"member": "cell 1, site 74, O 117 (In2Ga)", "r²SCAN, whole hole": 2.21, "r²SCAN, half a hole": 2.3, "LAK, whole hole": 2.28}, {"member": "cell 1, site 85, O 72 (In3)", "r²SCAN, whole hole": 1.93, "r²SCAN, half a hole": 1.92, "LAK, whole hole": 2.03}, {"member": "cell 2, site 107, O 98 (In2Zn)", "r²SCAN, whole hole": 1.71, "r²SCAN, half a hole": 2.43, "LAK, whole hole": 1.57}, {"member": "cell 2, site 152, O 114 (In3)", "note": "Its form leaves a lasting rearrangement of the film.", "r²SCAN, whole hole": 1.57, "r²SCAN, half a hole": 1.64, "LAK, whole hole": 1.78}, {"member": "cell 2, site 155, O 76 (In3)", "r²SCAN, whole hole": 2.37, "r²SCAN, half a hole": 2.47, "LAK, whole hole": 2.46}, {"member": "cell 2, site 84, O 93 (InZn2)", "note": "Its form leaves a lasting rearrangement of the film.", "r²SCAN, whole hole": 1.76, "r²SCAN, half a hole": 1.8, "LAK, whole hole": 1.94}, {"member": "cell 3, site 115, O 75 (InGaZn)", "r²SCAN, whole hole": 1.72, "r²SCAN, half a hole": 1.75, "LAK, whole hole": 1.83}, {"member": "cell 3, site 140, O 79 (InZn2)", "r²SCAN, whole hole": 2.13, "r²SCAN, half a hole": 2.36, "LAK, whole hole": 2.26}, {"member": "cell 3, site 146, O 162 (InGaZn)", "r²SCAN, whole hole": 2.05, "r²SCAN, half a hole": 2.28, "LAK, whole hole": 2.18}, {"member": "cell 3, site 80, O 167 (In3)", "r²SCAN, whole hole": 2.23, "r²SCAN, half a hole": 2.71, "LAK, whole hole": 2.08}, {"member": "cell 4, site 132, O 119 (Ga2)", "r²SCAN, whole hole": 1.76, "r²SCAN, half a hole": 1.83, "LAK, whole hole": 1.85}, {"member": "cell 4, site 151, O 157 (In2Zn)", "r²SCAN, whole hole": 1.69, "r²SCAN, half a hole": 1.8, "LAK, whole hole": 1.81}, {"member": "cell 4, site 159, O 138 (InZn)", "r²SCAN, whole hole": 1.74, "r²SCAN, half a hole": 1.85, "LAK, whole hole": 1.87}, {"member": "cell 4, site 79, O 76 (GaZn)", "note": "Its form relaxes to another structure in HSE06.", "r²SCAN, whole hole": 1.46, "r²SCAN, half a hole": 1.53, "LAK, whole hole": 1.55}, {"member": "cell 5, site 146, O 75 (InGa)", "r²SCAN, whole hole": 2.08, "r²SCAN, half a hole": 2.39, "LAK, whole hole": 1.89}, {"member": "cell 5, site 170, O 143 (In2Ga)", "r²SCAN, whole hole": 1.69, "r²SCAN, half a hole": 1.71, "LAK, whole hole": 1.79}, {"member": "cell 5, site 77, O 85 (In2Zn)", "r²SCAN, whole hole": 1.84, "r²SCAN, half a hole": 1.87, "LAK, whole hole": 1.98}, {"member": "cell 5, site 92, O 89 (In3)", "r²SCAN, whole hole": 2.18, "r²SCAN, half a hole": 2.17, "LAK, whole hole": 2.32}, {"member": "cell 6, site 108, O 81 (In2Zn)", "note": "Its form leaves a lasting rearrangement of the film.", "r²SCAN, whole hole": 1.0, "r²SCAN, half a hole": 0.96, "LAK, whole hole": 1.07}, {"member": "cell 6, site 131, O 82 (InGaZn)", "note": "Its form lies over another that a wider search found at its site.", "r²SCAN, whole hole": 2.09, "r²SCAN, half a hole": 2.48, "LAK, whole hole": 2.2}, {"member": "cell 6, site 140, O 162 (GaZn2)", "r²SCAN, whole hole": 1.73, "r²SCAN, half a hole": 2.23, "LAK, whole hole": 1.71}, {"member": "cell 6, site 99, O 114 (In2Zn)", "r²SCAN, whole hole": 1.67, "r²SCAN, half a hole": 1.81, "LAK, whole hole": 1.79}, {"member": "cell 7, site 111, O 170 (InGaZn)", "r²SCAN, whole hole": 1.69, "r²SCAN, half a hole": 1.87, "LAK, whole hole": 1.8}, {"member": "cell 7, site 149, O 78 (In2Zn)", "note": "Its form lies over another that a wider search found at its site.", "r²SCAN, whole hole": 1.9, "r²SCAN, half a hole": 2.06, "LAK, whole hole": 1.97}, {"member": "cell 7, site 149, from a later search, O 78 (In2Zn)", "note": "Its form leaves a lasting rearrangement of the film.", "r²SCAN, whole hole": 1.82, "r²SCAN, half a hole": 1.96, "LAK, whole hole": 1.88}, {"member": "cell 7, site 160, O 169 (Ga2)", "r²SCAN, whole hole": 1.93, "r²SCAN, half a hole": 2.33, "LAK, whole hole": 1.92}, {"member": "cell 7, site 90, O 109 (In3)", "note": "Its form lies over another that a wider search found at its site.", "r²SCAN, whole hole": 1.99, "r²SCAN, half a hole": 2.24, "LAK, whole hole": 1.94}, {"member": "cell 8, site 120, O 87 (InGa)", "note": "Its form leaves a lasting rearrangement of the film. Its form lies over another that a wider search found at its site.", "r²SCAN, whole hole": 2.58, "r²SCAN, half a hole": 2.84, "LAK, whole hole": 2.71}, {"member": "cell 8, site 126, O 79 (InZn2)", "note": "Its form leaves a lasting rearrangement of the film.", "r²SCAN, whole hole": 1.49, "r²SCAN, half a hole": 1.87, "LAK, whole hole": 1.5}, {"member": "cell 8, site 147, O 121 (In2)", "r²SCAN, whole hole": 1.83, "r²SCAN, half a hole": 2.1, "LAK, whole hole": 1.85}, {"member": "cell 8, site 152, O 155 (In3)", "note": "Its form leaves a lasting rearrangement of the film.", "r²SCAN, whole hole": 1.84, "r²SCAN, half a hole": 1.9, "LAK, whole hole": 1.99}], "agreement": {"margin": 0.1, "all methods": {"on_each_member's_sign": {"agree": 33, "disagree": 0}, "on_each_pair's_order": {"agree": 282, "disagree": 55, "too_close_to_tell": 191}}, "r²SCAN, half a hole against r²SCAN, whole hole": {"on_each_member's_sign": {"agree": 33, "disagree": 0}, "on_each_pair's_order": {"agree": 340, "disagree": 22, "too_close_to_tell": 166}, "mean_difference": 0.181, "mean_absolute_difference_as_percent_of_the_mean_size": 9.9, "mean_absolute_difference_in_changes_between_members_as_percent_of_their_mean_size": 57.9}, "LAK, whole hole against r²SCAN, whole hole": {"on_each_member's_sign": {"agree": 33, "disagree": 0}, "on_each_pair's_order": {"agree": 348, "disagree": 4, "too_close_to_tell": 176}, "mean_difference": 0.0667, "mean_absolute_difference_as_percent_of_the_mean_size": 5.5, "mean_absolute_difference_in_changes_between_members_as_percent_of_their_mean_size": 30.7}}}, {"quantity": "the change from the perfect film in the mean energy of a hydroxyl's O at charge +1, in eV", "methods_and_checks": ["Plane-wave PAW DFT in VASP 6.6.1, with the potentials In_d, Ga_d_GW, Zn, O and H, at 450 eV, in a periodic amorphous cell of about 72 metal atoms, made self-consistent at the one k-point (¼, ¼, ¼). Each run begins with a rough one in PBEsol, which in a charged cell gives a BRMIX warning, as it starts from neutral atoms. Every run is a single point at a structure that r²SCAN relaxed in our DFT code, in a cell that a learned potential had quenched. A defect's structure is a minimum from a search about one site. It needn't be the lowest there, nor its charge the stable one. The cell has one defect for about 100 O, and a uniform background cancels any charge. Its O are matched to the perfect film's by the least movement, which also names any vacant site, and a distance from the defect is from the nearest of that site and its H. The O K edge is the absorption of X-rays by one O's 1s electron, in the dipole approximation, as the mean of three polarisations. The cell is made self-consistent, without spin, with a whole 1s electron or half of one taken from that O and from the cell, in the meta-GGA r²SCAN or LAK. With that density held, the empty levels are found at four special k-points. A line's energy is its level, plus the cost in total energy of the whole hole in the same functional, plus one constant for each method, which puts crystalline ZnO's highest peak at 537.6 eV, the median of seven published spectra, which span 1.1 eV. Lines are Gaussians, 1 eV wide at half height, and there are no vibrations or excitations of a second electron. Everything is for 528 to 548 eV. The edge is where the cross-section first reaches 0.25 Mb, the mean energy is weighted by it, and a peak is a maximum that stands out by 3% of the highest. An initial-state shift is the depth of r²SCAN's 1s level with no hole, less the mean in the perfect cell. For that, the levels of the half of the atoms that lie furthest from the defect are aligned with the perfect cell's. The O is the hydroxyl's, or at a vacancy the one within 4 Å whose level the vacancy changes most, up or down. It's compared with the O at the same site of the perfect film. A film's spectrum would be the mean over all its O. The initial-state shifts aren't corrected for the charged defect's periodic images or background. In, Ga and Zn count as bonded to O within 2.65, 2.35 and 2.5 Å, and to H within 2.45, 2.2 and 2.25, and H to O within 1.3. At three sites in r²SCAN with a whole hole, a 3×3×3 mesh in place of the four k-points changed the cross-section by 1% on average, and moved the edge and peaks by at most 0.1 eV, though a faint peak can come or go. No larger cell was tried, and no second code has repeated a spectrum. Six measured peaks of crystalline β-Ga₂O₃, In₂O₃ and Mg(OH)₂ were compared with our nearest ones. On the scale that we had fixed beforehand, from the highest peaks of ZnO and MgO, r²SCAN's with a whole hole were 1.0 eV off on average, or 30% of the peaks' spacing, which misses our bar of 15%. That matched different peaks of MgO, so after seeing the spectra we set the scale here on ZnO alone. On it the miss is 0.5 eV (15%) with a whole hole in either functional, which is no fresh test. Half a hole does as well on the oxides, but gives no separate first peak in the hydroxide. The heights weren't checked, and we found no measured spectrum of a film like these or of a defect."], "members": [{"member": "cell 1, site 106, O 162 (In3)", "r²SCAN, whole hole": 0.8, "r²SCAN, half a hole": 1.35, "LAK, whole hole": 0.83}, {"member": "cell 1, site 144, O 123 (In2)", "r²SCAN, whole hole": 0.91, "r²SCAN, half a hole": 1.32, "LAK, whole hole": 0.94}, {"member": "cell 1, site 74, O 117 (In2Ga)", "r²SCAN, whole hole": 0.8, "r²SCAN, half a hole": 1.26, "LAK, whole hole": 0.81}, {"member": "cell 1, site 85, O 72 (In3)", "r²SCAN, whole hole": 0.92, "r²SCAN, half a hole": 1.45, "LAK, whole hole": 0.96}, {"member": "cell 2, site 107, O 98 (In2Zn)", "r²SCAN, whole hole": 0.95, "r²SCAN, half a hole": 1.5, "LAK, whole hole": 0.94}, {"member": "cell 2, site 152, O 114 (In3)", "note": "Its form leaves a lasting rearrangement of the film.", "r²SCAN, whole hole": 0.72, "r²SCAN, half a hole": 1.08, "LAK, whole hole": 0.75}, {"member": "cell 2, site 155, O 76 (In3)", "r²SCAN, whole hole": 1.03, "r²SCAN, half a hole": 1.56, "LAK, whole hole": 1.03}, {"member": "cell 2, site 84, O 93 (InZn2)", "note": "Its form leaves a lasting rearrangement of the film.", "r²SCAN, whole hole": 1.15, "r²SCAN, half a hole": 1.42, "LAK, whole hole": 1.22}, {"member": "cell 3, site 115, O 75 (InGaZn)", "r²SCAN, whole hole": 0.88, "r²SCAN, half a hole": 1.27, "LAK, whole hole": 0.94}, {"member": "cell 3, site 140, O 79 (InZn2)", "r²SCAN, whole hole": 1.09, "r²SCAN, half a hole": 1.54, "LAK, whole hole": 1.15}, {"member": "cell 3, site 146, O 162 (InGaZn)", "r²SCAN, whole hole": 0.83, "r²SCAN, half a hole": 1.21, "LAK, whole hole": 0.87}, {"member": "cell 3, site 80, O 167 (In3)", "r²SCAN, whole hole": 1.19, "r²SCAN, half a hole": 1.72, "LAK, whole hole": 1.17}, {"member": "cell 4, site 132, O 119 (Ga2)", "r²SCAN, whole hole": 1.07, "r²SCAN, half a hole": 1.43, "LAK, whole hole": 1.1}, {"member": "cell 4, site 151, O 157 (In2Zn)", "r²SCAN, whole hole": 1.25, "r²SCAN, half a hole": 1.75, "LAK, whole hole": 1.32}, {"member": "cell 4, site 159, O 138 (InZn)", "r²SCAN, whole hole": 1.01, "r²SCAN, half a hole": 1.61, "LAK, whole hole": 1.06}, {"member": "cell 4, site 79, O 76 (GaZn)", "note": "Its form relaxes to another structure in HSE06.", "r²SCAN, whole hole": 1.11, "r²SCAN, half a hole": 1.58, "LAK, whole hole": 1.17}, {"member": "cell 5, site 146, O 75 (InGa)", "r²SCAN, whole hole": 1.07, "r²SCAN, half a hole": 1.56, "LAK, whole hole": 1.09}, {"member": "cell 5, site 170, O 143 (In2Ga)", "r²SCAN, whole hole": 0.78, "r²SCAN, half a hole": 1.21, "LAK, whole hole": 0.83}, {"member": "cell 5, site 77, O 85 (In2Zn)", "r²SCAN, whole hole": 0.79, "r²SCAN, half a hole": 1.29, "LAK, whole hole": 0.79}, {"member": "cell 5, site 92, O 89 (In3)", "r²SCAN, whole hole": 1.01, "r²SCAN, half a hole": 1.51, "LAK, whole hole": 1.06}, {"member": "cell 6, site 108, O 81 (In2Zn)", "note": "Its form leaves a lasting rearrangement of the film.", "r²SCAN, whole hole": 1.04, "r²SCAN, half a hole": 1.32, "LAK, whole hole": 1.05}, {"member": "cell 6, site 131, O 82 (InGaZn)", "note": "Its form lies over another that a wider search found at its site.", "r²SCAN, whole hole": 1.31, "r²SCAN, half a hole": 1.77, "LAK, whole hole": 1.32}, {"member": "cell 6, site 140, O 162 (GaZn2)", "r²SCAN, whole hole": 0.71, "r²SCAN, half a hole": 1.08, "LAK, whole hole": 0.71}, {"member": "cell 6, site 99, O 114 (In2Zn)", "r²SCAN, whole hole": 1.18, "r²SCAN, half a hole": 1.62, "LAK, whole hole": 1.21}, {"member": "cell 7, site 111, O 170 (InGaZn)", "r²SCAN, whole hole": 1.13, "r²SCAN, half a hole": 1.47, "LAK, whole hole": 1.19}, {"member": "cell 7, site 149, O 78 (In2Zn)", "note": "Its form lies over another that a wider search found at its site.", "r²SCAN, whole hole": 0.98, "r²SCAN, half a hole": 1.41, "LAK, whole hole": 0.97}, {"member": "cell 7, site 149, from a later search, O 78 (In2Zn)", "note": "Its form leaves a lasting rearrangement of the film.", "r²SCAN, whole hole": 1.18, "r²SCAN, half a hole": 1.62, "LAK, whole hole": 1.18}, {"member": "cell 7, site 160, O 169 (Ga2)", "r²SCAN, whole hole": 1.14, "r²SCAN, half a hole": 1.6, "LAK, whole hole": 1.15}, {"member": "cell 7, site 90, O 109 (In3)", "note": "Its form lies over another that a wider search found at its site.", "r²SCAN, whole hole": 0.71, "r²SCAN, half a hole": 1.17, "LAK, whole hole": 0.69}, {"member": "cell 8, site 120, O 87 (InGa)", "note": "Its form leaves a lasting rearrangement of the film. Its form lies over another that a wider search found at its site.", "r²SCAN, whole hole": 0.99, "r²SCAN, half a hole": 1.68, "LAK, whole hole": 1.02}, {"member": "cell 8, site 126, O 79 (InZn2)", "note": "Its form leaves a lasting rearrangement of the film.", "r²SCAN, whole hole": 0.85, "r²SCAN, half a hole": 1.29, "LAK, whole hole": 0.84}, {"member": "cell 8, site 147, O 121 (In2)", "r²SCAN, whole hole": 0.59, "r²SCAN, half a hole": 0.98, "LAK, whole hole": 0.57}, {"member": "cell 8, site 152, O 155 (In3)", "note": "Its form leaves a lasting rearrangement of the film.", "r²SCAN, whole hole": 0.84, "r²SCAN, half a hole": 1.32, "LAK, whole hole": 0.86}], "agreement": {"margin": 0.1, "all methods": {"on_each_member's_sign": {"agree": 33, "disagree": 0}, "on_each_pair's_order": {"agree": 302, "disagree": 9, "too_close_to_tell": 217}}, "r²SCAN, half a hole against r²SCAN, whole hole": {"on_each_member's_sign": {"agree": 33, "disagree": 0}, "on_each_pair's_order": {"agree": 314, "disagree": 6, "too_close_to_tell": 208}, "mean_difference": 0.453, "mean_absolute_difference_as_percent_of_the_mean_size": 46.7, "mean_absolute_difference_in_changes_between_members_as_percent_of_their_mean_size": 46.7}, "LAK, whole hole against r²SCAN, whole hole": {"on_each_member's_sign": {"agree": 33, "disagree": 0}, "on_each_pair's_order": {"agree": 358, "disagree": 0, "too_close_to_tell": 170}, "mean_difference": 0.0236, "mean_absolute_difference_as_percent_of_the_mean_size": 3.0, "mean_absolute_difference_in_changes_between_members_as_percent_of_their_mean_size": 15.6}}}]}